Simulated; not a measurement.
{"formula": "C2S7Cl6", "space_group": "P-1", "property": "spin–orbit splittings at the band edges", "method": {"name": "r²SCAN with spin–orbit coupling", "program": "dft", "known_error": "In our tests on 11 semiconductors with no atom heavier than tellurium, r²SCAN's split-off energies were typically 5% under the measured ones (in Carrier and Wei, arXiv:cond-mat/0403409), while its gaps are usually too narrow, and its spin splittings have had only one test against measurement (Sakano et al., arXiv:1205.3005)."}, "notes": ["The bands, and so the gap, were made self-consistent with spin–orbit coupling, with no atom moved.", "The crystal has an inversion, which with time reversal keeps every level twofold, so no band's spins are split.", "Coordinates of k are in the reciprocal axes of the conventional cell.", "The remaining notes are on the crystal's structure and ground state.", "In a crystal of molecules, the gap in r²SCAN+rVV10 was typically 35 to 45% narrower than by G₀W₀ in our tests."], "structure": {"cell": {"a": 5.657, "b": 10.937, "c": 12.484, "alpha": 104.69, "beta": 92.77, "gamma": 96.21}, "sites": [["C", "2i", 0.011, 0.034, 0.3197], ["C", "2i", 0.4294, 0.4568, 0.6744], ["S", "2i", 0.0756, 0.0112, 0.8297], ["S", "2i", 0.09, 0.1356, 0.1193], ["S", "2i", 0.1505, 0.7327, 0.8703], ["S", "2i", 0.2128, 0.729, 0.1357], ["S", "2i", 0.2771, 0.5418, 0.114], ["S", "2i", 0.3751, 0.7929, 0.0128], ["S", "2i", 0.3872, 0.4547, 0.8189], ["Cl", "2i", 0.0895, 0.8195, 0.6108], ["Cl", "2i", 0.1362, 0.0942, 0.6358], ["Cl", "2i", 0.1342, 0.4575, 0.6196], ["Cl", "2i", 0.3241, 0.0472, 0.3487], ["Cl", "2i", 0.3878, 0.4048, 0.3355], ["Cl", "2i", 0.45, 0.6805, 0.4008]], "relaxed_in": "r²SCAN+rVV10", "starting_structure": "a measured one from the Crystallography Open Database"}, "values": {"r²SCAN_gap_without_the_coupling_eV": 3.02, "r²SCAN_gap_with_the_coupling_eV": 3.02, "valence_top_at": "near k = (0.48, 0.15, −0.29)", "conduction_bottom_at": "near k = (0.06, 0.12, −0.12)", "valence_spin_splitting_meV": 0, "valence_spin_splitting_coefficient_α_eV_Å": 0, "conduction_spin_splitting_meV": 0, "conduction_spin_splitting_coefficient_α_eV_Å": 0}, "ground_state": {"method": "r²SCAN+rVV10", "program": "dft", "energy_above_hull_meV_per_atom": 96, "magnetic_order": "none"}, "notes_on_the_results": {"notes": ["Without the coupling, neither edge is a threefold level that lies clear of the other bands, so no split-off energy is given."]}, "run_times": {"this_property": ["r²SCAN single point, 2 runs (30 atoms): 8 s (16 k-points) and 16 s (60 k-points) on 16 vCPUs (AMD EPYC).", "r²SCAN single point with band energies, 3 runs (30 atoms, 16 k-points): from 9 s (bands at 15 k-points) to 30 s (bands at 86 k-points) on 16 vCPUs (AMD EPYC), summing to 57 s.", "r²SCAN+SOC single point with band energies (30 atoms, 16 k-points, with a search for the band edges over many further k-points): 32 s on 16 vCPUs (AMD EPYC).", "Together these used 30 vCPU-minutes."]}}